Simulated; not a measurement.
{"formula": "LaPd2In3", "space_group": "P6/mmm", "property": "orbital make-up of the electronic states", "method": {"name": "r²SCAN, with Löwdin's projections of the states", "program": "our DFT code", "known_error": "In our tests on 61 crystals, our DFT code and VASP agreed within 0.05 eV on a centre and 1 point on a share nine times in ten, but another choice of orbitals often changes a share by 10 to 60% of itself, and typically moves a centre by 0.1 eV, or by 0.3 for an early metal's d and 0.7 for a metal's p."}, "notes": ["Our DFT code projects the states on free atoms' orbitals, made orthogonal by Löwdin's method, and our own script averages over energy, so counts and shares are approximate.", "A shell's centre is the mean energy of the middle 80% of its filled states, over all its element's atoms, and its marks are the means around their 10% and 90% points. Its count includes its share of the bonds, so a formally empty shell has one too.", "Energies are from the Fermi level, and states are counted down to −12 eV, or −17 for La 5d, In 5s and In 5p. A shell may have gaps between its marks, so its centre is a mean and needn't be a level. Weight in a distant band can pull a mark far out, and the centre too.", "Densities of states are of both spins, and are converged to about 5%, except beside narrow peaks and in dips. Those at the Fermi level are averaged over about 0.1 eV, so beside a steep edge they take in its tail.", "The rest of the states lies in shells that aren't named, such as most elements' outer s, or in no orbital, as between the atoms. Most metals' empty p shells aren't projected on, so their neighbours' counts and shares take in part of that weight.", "The d shell of La is wide enough to take in part of the neighbours' states, so its weight in the filled states and at the Fermi level can be too high.", "The f shell of La is empty in the free atom, so its count is mixed in from other states, and its weight in the filled states and at the Fermi level depends much on the projection.", "These states are calculated without spin–orbit coupling, which would split In 5p."], "values": {"filled_shells": {"La 5d": {"electrons_per_atom": 2.0, "centre_eV": -1.9, "lower_mark_eV": -5.6, "upper_mark_eV": -0.3}, "La 4f": {"electrons_per_atom": 0.1, "centre_eV": -1.57, "lower_mark_eV": -4.0, "upper_mark_eV": -0.2}, "Pd 4d": {"electrons_per_atom": 9.3, "centre_eV": -3.0, "lower_mark_eV": -4.1, "upper_mark_eV": -1.8}, "In 5s": {"electrons_per_atom": 1.0, "centre_eV": -6.18, "lower_mark_eV": -8.7, "upper_mark_eV": -2.2}, "In 5p": {"electrons_per_atom": 2.2, "centre_eV": -3.0, "lower_mark_eV": -7.2, "upper_mark_eV": -0.4}}, "states_at_the_fermi_level_per_eV_per_atom": 0.45, "mean_states_per_eV_per_atom_in_ranges_from_the_fermi_level": {"−1.5 to 0 eV": 0.57, "−0.3 to 0 eV": 0.5, "0 to 0.3 eV": 0.4, "0 to 1.5 eV": 0.36}, "shares_at_the_fermi_level_percent": {"In 5p": 44, "La 5d": 28, "Pd 4d": 15, "In 5s": 3, "La 4f": 3, "the rest": 6}, "states_at_the_fermi_level_per_eV_per_atom_of_its_element": {"La 5d": 0.74, "La 4f": 0.089, "Pd 4d": 0.2, "In 5s": 0.031, "In 5p": 0.4}}, "structure": {"cell": {"a": 5.852, "c": 4.48}, "sites": [["La", "1a", 0, 0, 0], ["Pd", "2c", "1/3", "2/3", 0], ["In", "3g", 0.5, 0, 0.5]], "relaxed_in": "r²SCAN", "starting_structure": "a calculated one from the Alexandria database"}, "ground_state": {"method": "r²SCAN", "program": "our DFT code", "energy_above_hull_meV_per_atom": 35, "magnetic_order": "none"}, "notes_on_the_results": {"notes": ["Within 1.5 eV of the Fermi level the density of states, per eV and atom and averaged over about 0.1 eV, is highest (0.73) at −1.00 eV. It stays above half of that from −1.83 to +0.33 eV, which reaches beyond those 1.5 eV. Within 1.5 eV of the Fermi level it is lowest (0.26) at +0.70 eV."]}, "run_times": {"this_property": ["Our DFT code, r²SCAN single point with density of states (6 atoms, 392 k-points, 2,535-point k-mesh for the density of states): 33 s on 4 vCPUs (AMD EPYC)."]}}